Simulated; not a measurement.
{"material": "amorphous SiO₂/largely crystalline HfO₂ with an oxide layer of 75% V and 25% Sn", "family": "dipole layers between amorphous silica and largely crystalline hafnia", "design": {"dopant": "Sn", "codopant": "V", "share": 75}, "added_cations_1e14_per_cm2": {"Sn": 1.81, "V": 5.44}, "method": "Learned potentials made this structure. NEP89 quenched the two films, and PET-MAD relaxed them, and then, with every mass set to 25 u, melted the middle of the stack at 5000 K, held it at 3200 K for 4.5 ps, cooled it to 1400 K in 9 ps and then to 100 K, and relaxed it. r²SCAN at 500 eV (PAW, Γ point, dipole correction) then relaxed it for up to 12 steps, towards 0.12 eV/Å. Atoms tagged 0 stayed where the potentials put them, and those tagged 2 moved as one body. The undoped stacks' and crystalline oxides' values were calculated beforehand in the DFT code, with the same PAW files. A threshold shift is the vacuum step of a blank, which is the same stack with a layer of HfO₂, less this stack's.", "check_against_measurements": "This method missed its check: for six elements, differences between mean shifts were 0.32 V off, where 0.25 was allowed and predicting no change gives 0.44. That supports a large change's direction, and not its size. The other quantities are unchecked. No measured shift was compared for Sn. No measured shift was compared for V.", "limits": "There is no silicon channel, gate metal or fixed charge, and the layer was put at the interface by hand. The potentials have no explicit long-range electrostatics. PET-MAD's energies favour large dipoles more than r²SCAN's do, so it probably exaggerates differences between layers. The slab's free faces can set its gap. The melt's height is fixed by an assumed volume for each oxide, which the added thickness mostly repeats.", "note": "This is one small glass. Its step scatters from glass to glass by 0.6 to 1.2 V, depending on the layer, so only the mean of many is a prediction. A state's shares are as the DFT code divides it among the atoms, and another division would give other shares.", "zero_of_the_shifts": "The blank only adds HfO₂ to HfO₂, which should shift nothing, yet its vacuum step lies 0.26 ± 0.05 V from that of the stack with no layer, for an unknown cause. So the zero of these shifts is unsure by about that much, and those from the blank were mostly more negative than the measured ones. This layer's mean shift is negative from the blank and positive from the stack with no layer, so the calculation doesn't show which way it moves a threshold.", "threshold_shift_of_all_cells_V": {"mean": -0.144, "standard_error": 0.078, "cells": 119, "mean_from_the_stack_with_no_layer": 0.134}, "r2SCAN": {"vacuum_step_hafnia_less_silica_eV": -0.397, "slab_gap_eV": 1.299, "highest_filled_state_shares": {"O": 0.95, "Si": 0.0, "Hf": 0.04, "V": 0.0, "Sn": 0.0}, "lowest_empty_state_shares": {"O": 0.28, "Si": 0.03, "Hf": 0.0, "V": 0.69, "Sn": 0.0}, "threshold_shift_V": -1.104, "largest_force_left_eV_per_angstrom": 0.09, "dopants": {"Sn": {"effective_coordination_number": 4.83, "oxygen_bond_angstrom": 2.02, "share_of_its_oxygens_on_Si": 0.22, "share_of_its_oxygens_on_Hf": 0.33}, "V": {"effective_coordination_number": 3.85, "oxygen_bond_angstrom": 1.712, "share_of_its_oxygens_on_Si": 0.42, "share_of_its_oxygens_on_Hf": 0.38}}, "Si_O_Si_bridges": 41, "oxygens_on_one_Si": 14, "O_O_bonds": 0}, "structure_from_the_learned_potentials": {"cell_angstrom": [10.5, 10.5, 30.0], "elements": "O Si O O O O Si O O O Si O O O Si O O Si O Si O Si O O O Si O Si Si O Si Si O O O O Si O O O O O Si O O O O O Si Si Si Si O O O O O O O O Si O O Si Si Si O O Si O Si O O Hf O Hf Hf Hf Hf O Hf O Hf Hf O O Hf O Hf O Hf O Hf O O Hf O O O Hf O Hf O O O O O O O O O O Hf O O O O O O O O O O O Hf Hf Hf O Hf O O Hf O O O O Hf O Hf O Hf O O O O V Sn O O O O V V O O V O O O O O O V O Sn V O O O O O", "tags": "010100001001101001000101011101000010001111011110110101011011111010010011112211221221121212112222111112212221122121222111122212211112121112222121111111111111111111111111111", "positions_angstrom": [[2.121, 7.28, 5.41], [6.232, 9.304, 9.999], [10.264, 1.556, 8.145], [5.082, 4.44, 16.282], [2.691, 8.242, 7.899], [8.355, 8.876, 6.964], [4.831, 10.38, 6.293], [0.05, 10.174, 6.184], [6.362, 2.45, 12.087], [6.27, 8.581, 8.532], [0.687, 0.964, 6.921], [2.162, 9.656, 11.663], [1.563, 2.498, 9.962], [10.127, 7.461, 5.781], [0.833, 9.782, 12.594], [0.096, 8.623, 8.196], [5.405, 4.219, 6.559], [4.805, 5.192, 10.282], [1.073, 3.748, 7.749], [0.381, 2.865, 8.904], [3.674, 9.359, 5.715], [9.226, 3.328, 11.184], [3.021, 3.514, 5.886], [7.506, 8.629, 10.8], [0.8, 4.905, 5.426], [6.409, 5.011, 15.55], [6.663, 4.225, 14.082], [0.267, 3.507, 16.115], [0.868, 6.426, 5.993], [2.59, 2.835, 12.352], [1.425, 3.586, 6.174], [3.498, 0.993, 8.516], [4.831, 1.484, 5.819], [4.603, 10.494, 7.886], [6.515, 0.441, 10.15], [6.742, 6.724, 6.802], [9.913, 8.779, 6.734], [4.023, 2.496, 8.118], [3.492, 0.762, 10.124], [3.965, 3.795, 10.321], [7.619, 0.079, 12.498], [8.202, 4.323, 11.887], [6.857, 8.356, 7.046], [3.805, 6.415, 10.586], [0.189, 6.221, 14.287], [9.803, 3.748, 9.739], [5.822, 5.028, 11.539], [1.055, 6.288, 7.612], [2.27, 6.417, 11.06], [6.704, 4.022, 12.478], [1.317, 7.613, 8.502], [8.342, 9.167, 12.09], [0.813, 2.128, 5.771], [9.935, 9.465, 11.814], [2.126, 0.716, 7.664], [4.253, 0.304, 12.766], [0.941, 2.552, 17.242], [6.137, 9.443, 6.05], [8.604, 1.867, 10.929], [1.38, 7.329, 10.076], [3.703, 10.203, 11.373], [1.695, 4.899, 10.964], [10.425, 3.206, 12.313], [5.452, 5.758, 7.173], [7.195, 1.218, 11.415], [3.242, 7.932, 6.381], [4.287, 6.706, 6.566], [4.783, 9.116, 10.754], [4.372, 2.923, 6.575], [5.309, 5.519, 8.779], [2.489, 3.497, 10.838], [7.547, 5.206, 16.678], [2.392, 6.333, 19.14], [7.701, 5.864, 18.642], [2.508, 3.292, 22.569], [4.259, 4.706, 23.055], [4.39, 5.866, 18.996], [9.404, 3.404, 20.454], [4.258, 9.953, 23.069], [6.013, 5.818, 22.775], [6.053, 8.298, 20.413], [9.507, 3.288, 22.573], [0.758, 4.703, 23.055], [2.383, 8.167, 20.413], [0.463, 4.961, 16.696], [2.508, 0.566, 22.773], [7.532, 0.533, 19.204], [4.257, 8.579, 24.54], [9.786, 8.938, 17.051], [7.755, 3.33, 24.528], [2.71, 3.299, 20.444], [4.306, 7.202, 20.55], [9.509, 2.037, 24.157], [2.508, 8.54, 22.585], [4.255, 3.334, 24.526], [0.76, 9.951, 23.069], [4.326, 1.995, 20.718], [5.886, 9.127, 14.403], [0.831, 4.073, 20.85], [9.483, 8.526, 20.481], [0.433, 7.188, 20.194], [7.76, 4.704, 23.058], [0.758, 6.138, 24.586], [7.878, 7.247, 20.405], [4.259, 0.895, 24.585], [6.006, 3.293, 22.571], [6.006, 8.541, 22.585], [2.94, 9.115, 18.666], [6.075, 4.578, 18.948], [0.759, 0.894, 24.587], [0.761, 3.332, 24.526], [8.969, 9.616, 18.75], [2.509, 7.285, 24.164], [4.286, 4.574, 20.912], [7.764, 6.137, 24.589], [9.508, 0.56, 22.778], [6.011, 0.566, 22.775], [0.786, 9.555, 20.953], [7.726, 4.497, 20.956], [8.007, 8.35, 16.025], [8.056, 1.361, 17.423], [9.51, 5.816, 22.771], [9.507, 8.537, 22.584], [4.259, 6.139, 24.584], [5.993, 3.226, 20.413], [7.757, 9.951, 23.071], [6.009, 2.042, 24.156], [3.427, 3.91, 18.556], [0.509, 6.133, 18.339], [10.001, 1.744, 19.328], [2.255, 6.916, 12.569], [2.51, 2.042, 24.154], [7.722, 9.806, 20.953], [2.507, 5.818, 22.77], [9.258, 7.174, 18.008], [4.098, 9.673, 20.972], [4.114, 0.454, 19.353], [7.759, 0.892, 24.59], [9.51, 7.284, 24.164], [0.759, 8.579, 24.54], [6.01, 7.287, 24.166], [6.069, 7.094, 18.725], [7.754, 8.578, 24.542], [8.168, 8.081, 13.286], [6.208, 6.532, 14.899], [7.086, 8.001, 14.693], [4.887, 0.319, 14.682], [0.854, 8.911, 13.944], [7.69, 2.057, 20.452], [0.679, 10.388, 17.734], [1.251, 3.246, 14.772], [8.392, 1.349, 15.798], [2.978, 8.328, 16.9], [4.074, 7.172, 17.274], [9.48, 4.784, 19.004], [1.158, 2.51, 13.245], [3.677, 9.566, 15.959], [0.834, 0.832, 13.201], [5.892, 9.863, 19.074], [9.354, 2.882, 15.567], [9.405, 0.004, 15.617], [4.26, 2.033, 15.273], [1.424, 7.213, 14.102], [2.522, 7.219, 15.37], [4.407, 2.761, 17.15], [0.946, 1.334, 18.471], [5.708, 1.887, 18.619], [6.893, 1.127, 15.032], [1.035, 7.896, 17.207], [2.045, 1.431, 19.861], [3.268, 1.212, 17.704]]}, "structure_after_r2SCAN": {"cell_angstrom": [10.5, 10.5, 30.0], "elements": "O Si O O O O Si O O O Si O O O Si O O Si O Si O Si O O O Si O Si Si O Si Si O O O O Si O O O O O Si O O O O O Si Si Si Si O O O O O O O O Si O O Si Si Si O O Si O Si O O Hf O Hf Hf Hf Hf O Hf O Hf Hf O O Hf O Hf O Hf O Hf O O Hf O O O Hf O Hf O O O O O O O O O O Hf O O O O O O O O O O O Hf Hf Hf O Hf O O Hf O O O O Hf O Hf O Hf O O O O V Sn O O O O V V O O V O O O O O O V O Sn V O O O O O", "tags": "010100001001101001000101011101000010001111011110110101011011111010010011112211221221121212112222111112212221122121222111122212211112121112222121111111111111111111111111111", "positions_angstrom": [[2.121, 7.28, 5.41], [6.119, 9.259, 9.996], [10.264, 1.556, 8.145], [4.703, 4.322, 15.989], [2.691, 8.242, 7.899], [8.355, 8.876, 6.964], [4.831, 10.38, 6.293], [0.05, 10.174, 6.184], [6.254, 2.414, 11.952], [6.27, 8.581, 8.532], [0.687, 0.964, 6.921], [1.991, 9.583, 11.532], [1.551, 2.506, 9.957], [10.127, 7.461, 5.781], [0.693, 9.674, 12.514], [0.096, 8.623, 8.196], [5.405, 4.219, 6.559], [4.772, 5.174, 10.256], [1.073, 3.748, 7.749], [0.381, 2.865, 8.904], [3.674, 9.359, 5.715], [9.156, 3.256, 11.126], [3.021, 3.514, 5.886], [7.337, 8.565, 10.842], [0.8, 4.905, 5.426], [6.099, 4.893, 15.392], [6.502, 4.073, 13.994], [-0.183, 3.442, 15.829], [0.868, 6.426, 5.993], [2.543, 2.78, 12.348], [1.425, 3.586, 6.174], [3.498, 0.993, 8.516], [4.831, 1.484, 5.819], [4.603, 10.494, 7.886], [6.405, 0.383, 10.113], [6.742, 6.724, 6.802], [9.913, 8.779, 6.734], [4.023, 2.496, 8.118], [3.408, 0.741, 10.094], [3.925, 3.782, 10.315], [7.525, 0.074, 12.465], [8.15, 4.233, 11.875], [6.857, 8.356, 7.046], [3.769, 6.394, 10.511], [0.069, 5.966, 13.678], [9.768, 3.728, 9.711], [5.801, 5.027, 11.489], [1.055, 6.288, 7.612], [2.263, 6.407, 11.052], [6.623, 3.954, 12.4], [1.317, 7.613, 8.502], [8.194, 9.123, 12.104], [0.813, 2.128, 5.771], [9.775, 9.393, 11.763], [2.126, 0.716, 7.664], [4.062, 0.233, 12.647], [0.47, 2.619, 17.061], [6.137, 9.443, 6.05], [8.505, 1.818, 10.824], [1.352, 7.299, 10.067], [3.538, 10.115, 11.275], [1.675, 4.894, 11.018], [10.386, 3.048, 12.205], [5.452, 5.758, 7.173], [7.105, 1.176, 11.345], [3.242, 7.932, 6.381], [4.287, 6.706, 6.566], [4.633, 9.05, 10.657], [4.372, 2.923, 6.575], [5.309, 5.519, 8.779], [2.458, 3.491, 10.863], [7.193, 5.091, 16.537], [1.986, 6.266, 18.624], [7.291, 5.63, 18.582], [2.088, 3.1, 22.185], [3.838, 4.514, 22.671], [3.96, 5.71, 18.66], [9.044, 3.183, 20.068], [3.838, 9.762, 22.684], [5.592, 5.626, 22.391], [5.581, 8.153, 20.074], [9.087, 3.097, 22.189], [0.338, 4.512, 22.671], [1.914, 7.98, 20.076], [-0.145, 4.957, 16.253], [2.088, 0.374, 22.388], [7.088, 0.328, 18.846], [3.837, 8.388, 24.156], [9.362, 8.833, 16.765], [7.334, 3.139, 24.144], [2.279, 3.084, 20.108], [3.832, 7.025, 20.206], [9.089, 1.846, 23.773], [2.087, 8.348, 22.201], [3.835, 3.142, 24.142], [0.339, 9.76, 22.684], [3.935, 1.802, 20.344], [5.53, 9.002, 14.26], [0.434, 3.902, 20.485], [9.066, 8.272, 20.072], [0.071, 6.921, 19.944], [7.34, 4.512, 22.674], [0.338, 5.946, 24.202], [7.419, 7.062, 20.201], [3.839, 0.703, 24.201], [5.585, 3.102, 22.187], [5.586, 8.35, 22.201], [2.475, 8.992, 18.332], [5.613, 4.376, 18.6], [0.339, 0.702, 24.203], [0.341, 3.141, 24.142], [8.617, 9.554, 18.441], [2.088, 7.093, 23.78], [3.85, 4.385, 20.535], [7.344, 5.946, 24.205], [9.088, 0.369, 22.393], [5.59, 0.375, 22.391], [0.352, 9.343, 20.549], [7.322, 4.343, 20.5], [7.497, 8.176, 15.99], [7.756, 1.295, 17.14], [9.09, 5.624, 22.387], [9.086, 8.346, 22.2], [3.838, 5.948, 24.2], [5.567, 3.028, 20.047], [7.337, 9.76, 22.686], [5.589, 1.85, 23.772], [2.952, 3.791, 18.211], [0.071, 5.994, 17.992], [9.733, 1.571, 19.024], [2.352, 6.955, 12.544], [2.089, 1.851, 23.77], [7.272, 9.623, 20.557], [2.087, 5.627, 22.386], [8.857, 7.117, 17.975], [3.718, 9.502, 20.587], [3.655, 0.28, 18.983], [7.339, 0.701, 24.206], [9.09, 7.093, 23.78], [0.338, 8.388, 24.156], [5.59, 7.095, 23.782], [5.675, 6.881, 18.482], [7.334, 8.386, 24.158], [7.979, 8.055, 13.307], [5.884, 6.379, 14.649], [6.725, 7.876, 14.564], [4.503, 0.181, 14.567], [0.702, 8.731, 13.817], [7.276, 1.886, 20.032], [0.25, 10.35, 17.212], [1.022, 3.179, 14.664], [7.983, 1.222, 15.506], [2.582, 8.142, 16.655], [3.844, 7.164, 16.976], [9.127, 4.575, 18.646], [1.091, 2.382, 13.183], [3.182, 9.394, 15.653], [0.745, 0.704, 13.167], [5.445, 9.678, 18.663], [9.024, 2.688, 15.167], [8.864, -0.2, 15.269], [3.731, 1.882, 15.019], [1.243, 7.016, 13.923], [2.11, 6.768, 15.341], [3.938, 2.665, 16.844], [0.652, 1.203, 18.068], [5.227, 1.688, 18.188], [6.401, 1.052, 14.876], [0.556, 7.783, 16.889], [1.654, 1.204, 19.577], [2.677, 1.147, 17.398]]}, "run_times": ["melt and quench of 2 cells with the learned potential PET-MAD, 64 runs (171 atoms): 2,137 to 6,844 s each on 4 vCPUs (AMD EPYC, Intel Xeon).", "r²SCAN relaxation, 128 runs (171 atoms): 112 to 1,856 s each on 16 vCPUs (AMD EPYC, Intel Xeon).", "HSE06 single point, 4 runs (171 atoms): 634 to 1,281 s each on 16 vCPUs (AMD EPYC, Intel Xeon)."]}